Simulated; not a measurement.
{"formula": "Tl2LaNpSe4", "space_group": "P2/m", "property": "Mössbauer parameters", "of": {"nucleus": "237Np"}, "method": {"name": "r²SCAN+rVV10", "program": "dft", "known_error": "In our tests its isomer shifts missed 6 measured ones by 6 mm/s on average, of a range of 92."}, "notes": ["The parameters are for atoms at rest. They are calculated with harder PAW data than usual. Velocities are for the γ ray of 59.54 keV. The coupling is eQVzz, for the ground level's tabulated quadrupole moment Q of +3886 mb (Stone, IAEA, INDC(NDS)-0833, 2021).", "The isomer shift is against NpAl₂, from the density at the nucleus by a straight line that is fitted to the measured shifts of 6 sites. So few sites, of which only one is in a metal, make the known error itself unsure. The one of Np(VI) was missed by 16 mm/s when it was left out of the fit. We haven't compared this nucleus's calculated couplings with measured ones.", "Spin–orbit coupling is left out, which can move the gradients at and beside Tl and Np. In our tests it moved some heavy elements' by next to nothing, and Bi's in Bi₂Se₃ by over half.", "The gradients are those of the magnetic state, whose order, uneven filling of the orbitals or slight distortion can give a site a gradient or an asymmetry that the structure's symmetry forbids.", "The remaining notes are on the crystal's structure and ground state.", "A partly filled 5f shell has several states in r²SCAN, and a calculation can end in one that is up to 0.1 eV per atom above the lowest, with another gap and another ranking of the magnetic orders.", "The ground state's moments on neptunium are the spins alone, without the orbital moments that spin–orbit coupling brings. The real moments on neptunium, and their order, may be quite different, or they may vanish.", "r²SCAN puts the filled 5f levels of neptunium too high and the empty ones too low, so the real gap may be much wider than r²SCAN's.", "With spin–orbit coupling a gap in r²SCAN+rVV10 is usually too narrow, so it needn't be nearer the real one than the gap without.", "r²SCAN+rVV10 can choose the wrong magnetic order, or give one to a crystal that really has none."], "structure": {"cell": {"a": 7.498, "b": 4.327, "c": 8.013, "beta": 108.16}, "sites": [["Tl", "1a", 0, 0, 0], ["Tl", "1e", 0.5, 0.5, 0], ["La", "1f", 0, 0.5, 0.5], ["Np", "1g", 0.5, 0, 0.5], ["Se", "2m", 0.2435, 0, 0.7138], ["Se", "2n", 0.2684, 0.5, 0.2889]], "relaxed_in": "r²SCAN+rVV10", "starting_structure": "a calculated one from the Alexandria database"}, "values": {"sites": {"Np": {"isomer_shift_mm_per_s": 23, "quadrupole_coupling_mm_per_s": null}}}, "ground_state": {"method": "r²SCAN+rVV10", "program": "dft", "energy_above_hull_meV_per_atom": 1, "magnetic_order": "antiferromagnetic"}, "notes_on_the_results": {"notes": ["At Np the calculation gives a quadrupole coupling eQVzz of +19.60 mm/s, from Vzz = +10.0 at 63° to its shortest bond (to Se) and η = 0.13, with Vzz in 10²¹ V/m².", "No quadrupole coupling is given as a value, since the f shell may be partly filled, and this calculation can't be relied on for which of its orbitals are filled.", "No hyperfine field is given, since at Np it usually comes mostly from the 5f electrons' orbital moment, which needs spin–orbit coupling."]}, "run_times": {"this_property": ["r²SCAN+rVV10 single point with electric field gradients (16 atoms, 80 k-points, spin-polarised, 800 eV cutoff): 8.5 min on 16 vCPUs (Intel Xeon)."]}}